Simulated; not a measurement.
{"formula": "Cs2BaTlSb2", "space_group": "Pmc2_1", "property": "orbital make-up of the electronic states", "method": {"name": "r²SCAN+rVV10, with Löwdin's projections of the states", "program": "our DFT code", "known_error": "In our tests on 61 crystals, our DFT code and VASP agreed within 0.05 eV on a centre and 1 point on a share nine times in ten, but another choice of orbitals often changes a share by 10 to 60% of itself, and typically moves a centre by 0.1 eV, or by 0.3 for an early metal's d and 0.7 for a metal's p."}, "notes": ["Our DFT code projects the states on free atoms' orbitals, made orthogonal by Löwdin's method, and our own script averages over energy, so counts and shares are approximate.", "A shell's centre is the mean energy of the middle 80% of its filled states, over all its element's atoms, and its marks are the means around their 10% and 90% points. Its count includes its share of the bonds, so a formally empty shell has one too.", "Energies are from the Fermi level, and states are counted down to −17 eV. A shell may have gaps between its marks, so its centre is a mean and needn't be a level. Weight in a distant band can pull a mark far out, and the centre too.", "Densities of states are of both spins, and are converged to about 5%, except beside narrow peaks and in dips. Those at the Fermi level are averaged over about 0.1 eV, so beside a steep edge they take in its tail.", "The empty d shell of Cs isn't projected on, though those of Ca, Sr and Ba are. So the other atoms' figures take in part of that weight, and can read up to about a fifth higher than they would beside one of those three.", "The rest of the states lies in shells that aren't named, such as most elements' outer s, or in no orbital, as between the atoms. Most metals' empty p shells aren't projected on, so their neighbours' counts and shares take in part of that weight.", "The empty d shell of Ba is projected on for the shares, and not for the counts.", "The d shell of Ba is wide enough to take in part of the neighbours' states, so its weight at the Fermi level can be too high.", "These states are calculated without spin–orbit coupling, which would split Ba 5p, Cs 5p, Sb 5p and Tl 6p."], "caution": "The crystal's structure or ground state is in some doubt; see the notes after the results.", "structure": {"cell": {"a": 5.639, "b": 10.291, "c": 8.41}, "sites": [["Cs", "2a", 0, 0.157, 0], ["Cs", "2b", 0.5, 0.0657, 0.3038], ["Ba", "2a", 0, 0.474, 0.299], ["Tl", "2b", 0.5, 0.3198, 0.6483], ["Sb", "2a", 0, 0.2123, 0.567], ["Sb", "2b", 0.5, 0.3907, 0.0266]], "relaxed_in": "r²SCAN+rVV10", "starting_structure": "a calculated one from the Alexandria database"}, "values": {"filled_shells": {"Cs 5p": {"electrons_per_atom": 5.9, "centre_eV": -10.56, "lower_mark_eV": -11.2, "upper_mark_eV": -9.9}, "Ba 5p": {"electrons_per_atom": 6.0, "centre_eV": -14.22, "lower_mark_eV": -14.4, "upper_mark_eV": -14.0}, "Tl 6s": {"electrons_per_atom": 1.6, "centre_eV": -6.34, "lower_mark_eV": -9.1, "upper_mark_eV": -2.7}, "Tl 6p": {"electrons_per_atom": 1.9, "centre_eV": null, "lower_mark_eV": null, "upper_mark_eV": -1.2}, "Sb 5s": {"electrons_per_atom": 1.7, "centre_eV": -8.64, "lower_mark_eV": -10.0, "upper_mark_eV": -6.5}, "Sb 5p": {"electrons_per_atom": 4.3, "centre_eV": -1.7, "lower_mark_eV": -3.9, "upper_mark_eV": -0.9}}, "states_at_the_fermi_level_per_eV_per_atom": 0.21, "mean_states_per_eV_per_atom_in_ranges_from_the_fermi_level": {"−1.5 to 0 eV": 0.51, "−0.3 to 0 eV": 0.14, "0 to 0.3 eV": 0.3, "0 to 1.5 eV": 0.37}, "shares_at_the_fermi_level_percent": {"Sb 5p": 50, "Tl 6s": 18, "Tl 6p": 9, "Ba 5d": 9, "Sb 5s": 3, "the rest": 11}, "states_at_the_fermi_level_per_eV_per_atom_of_its_element": {"Ba 5d": 0.12, "Tl 6s": 0.23, "Tl 6p": 0.12, "Sb 5s": 0.019, "Sb 5p": 0.32}}, "ground_state": {"method": "r²SCAN+rVV10", "program": "our DFT code", "energy_above_hull_meV_per_atom": 18, "magnetic_order": "none"}, "notes_on_the_results": {"notes": ["Part of Tl 6p lies far down, among the s bands, which pull its lower mark down to −9.3 eV, and can pull its centre too, which comes out at −3.30 eV, so neither is given as a value.", "Within 1.5 eV of the Fermi level the density of states, per eV and atom and averaged over about 0.1 eV, is highest (1.46) at the lower end of that range. Within 1.5 eV of the Fermi level it is lowest (0.13) at +0.50 eV.", "The remaining notes are on the crystal's structure and ground state.", "The crystal's relaxation moved far from the starting structure."]}, "run_times": {"this_property": ["Our DFT code, r²SCAN+rVV10 single point with density of states, 2 runs (12 atoms, 140 k-points, 672-point k-mesh for the density of states): 2.6 to 3.1 min each on 16 vCPUs (Intel Xeon).", "Of these, the runs added for the analysis of the shells (methods run: r²SCAN+rVV10) used 41 vCPU-minutes.", "Of these, the runs added for the analysis of the Fermi level (methods run: r²SCAN+rVV10) used 50 vCPU-minutes.", "A calculation may also rest on runs that weren't added for it."]}}